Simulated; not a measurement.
{"material": "amorphous SiO₂/largely crystalline HfO₂ with an oxide layer of 75% Lu and 25% W", "family": "dipole layers between amorphous silica and largely crystalline hafnia", "design": {"dopant": "W", "codopant": "Lu", "share": 75}, "added_cations_1e14_per_cm2": {"Lu": 5.44, "W": 1.81}, "method": "Learned potentials made this structure. NEP89 quenched the two films, and PET-MAD relaxed them, and then, with every mass set to 25 u, melted the middle of the stack at 5000 K, held it at 3200 K for 4.5 ps, cooled it to 1400 K in 9 ps and then to 100 K, and relaxed it. r²SCAN at 500 eV (PAW, Γ point, dipole correction) then relaxed it for up to 12 steps, towards 0.12 eV/Å. Atoms tagged 0 stayed where the potentials put them, and those tagged 2 moved as one body. The undoped stacks' and crystalline oxides' values were calculated beforehand in the DFT code, with the same PAW files. A threshold shift is the vacuum step of a blank, which is the same stack with a layer of HfO₂, less this stack's.", "check_against_measurements": "This method missed its check: for six elements, differences between mean shifts were 0.32 V off, where 0.25 was allowed and predicting no change gives 0.44. That supports a large change's direction, and not its size. The other quantities are unchecked. No measured shift was compared for Lu. No measured shift was compared for W.", "limits": "There is no silicon channel, gate metal or fixed charge, and the layer was put at the interface by hand. The potentials have no explicit long-range electrostatics. PET-MAD's energies favour large dipoles more than r²SCAN's do, so it probably exaggerates differences between layers. The slab's free faces can set its gap. The melt's height is fixed by an assumed volume for each oxide, which the added thickness mostly repeats.", "note": "This is one small glass. Its step scatters from glass to glass by 0.6 to 1.2 V, depending on the layer, so only the mean of many is a prediction. A state's shares are as the DFT code divides it among the atoms, and another division would give other shares.", "zero_of_the_shifts": "The blank only adds HfO₂ to HfO₂, which should shift nothing, yet its vacuum step lies 0.26 ± 0.05 V from that of the stack with no layer, for an unknown cause. So the zero of these shifts is unsure by about that much, and those from the blank were mostly more negative than the measured ones. This layer's mean shift is negative from the blank and positive from the stack with no layer, so the calculation doesn't show which way it moves a threshold.", "threshold_shift_of_all_cells_V": {"mean": -0.104, "standard_error": 0.07, "cells": 127, "mean_from_the_stack_with_no_layer": 0.164}, "r2SCAN": {"vacuum_step_hafnia_less_silica_eV": -1.158, "slab_gap_eV": 3.554, "highest_filled_state_shares": {"O": 0.95, "Si": 0.0, "Hf": 0.05, "Lu": 0.0, "W": 0.0}, "lowest_empty_state_shares": {"O": 0.37, "Si": 0.01, "Hf": 0.03, "Lu": 0.03, "W": 0.56}, "threshold_shift_V": -0.224, "largest_force_left_eV_per_angstrom": 0.088, "dopants": {"Lu": {"effective_coordination_number": 5.39, "oxygen_bond_angstrom": 2.219, "share_of_its_oxygens_on_Si": 0.34, "share_of_its_oxygens_on_Hf": 0.59}, "W": {"effective_coordination_number": 4.3, "oxygen_bond_angstrom": 1.84, "share_of_its_oxygens_on_Si": 0.2, "share_of_its_oxygens_on_Hf": 0.4}}, "Si_O_Si_bridges": 43, "oxygens_on_one_Si": 10, "O_O_bonds": 0}, "structure_from_the_learned_potentials": {"cell_angstrom": [10.5, 10.5, 29.0], "elements": "O O O O O O O O Si O Si O O O Si O Si O O Si O Si O O Si Si Si O O O Si O O O Si O Si O O O Si O O O O O O O O Si Si Si Si O Si O O O O Si O O Si O Si O Si O O O Si Si Hf O O Hf Hf O O O O Hf O O O O O Hf O Hf O O O O Hf O O Hf O Hf O Hf O O O O O O Hf O O O O Hf Hf Hf O Hf O O Hf O O O Hf O Hf O O O Hf Hf O O Hf O Hf O O O Hf O Hf O O O Lu Lu O Lu O O Lu O O O O Lu W O O Lu O O O O W", "tags": "00101010110110110010100000011110010101010110100010100010111100111010101121212222121221211112112121121212221122221211212211212212212211211112121111111111111111111111111", "positions_angstrom": [[5.346, 7.885, 5.363], [6.791, 5.822, 5.764], [10.455, 7.424, 11.989], [0.037, 2.566, 6.579], [9.089, 8.68, 10.24], [3.437, 4.273, 7.998], [5.978, 5.989, 12.154], [1.665, 0.792, 5.611], [2.55, 7.814, 10.318], [6.7, 2.208, 9.735], [1.586, 2.216, 6.373], [7.327, 4.988, 9.922], [10.168, 10.235, 11.988], [2.336, 8.826, 7.109], [7.626, 0.934, 9.383], [1.922, 3.369, 10.002], [7.77, 0.373, 6.211], [4.191, 5.452, 5.739], [4.375, 3.272, 13.646], [1.474, 7.513, 7.586], [5.315, 1.444, 11.912], [8.383, 5.905, 6.033], [7.542, 0.557, 7.807], [5.347, 9.317, 7.559], [9.937, 8.491, 5.823], [5.214, 8.133, 8.674], [2.143, 9.734, 5.748], [1.972, 4.165, 12.343], [4.836, 7.734, 13.619], [3.958, 8.33, 9.689], [9.614, 1.194, 11.604], [5.153, 6.782, 7.758], [8.458, 3.424, 7.898], [2.851, 1.701, 12.025], [2.932, 2.97, 8.813], [6.98, 10.251, 10.275], [5.375, 6.476, 6.161], [8.592, 1.66, 12.759], [8.534, 5.994, 7.658], [1.493, 9.018, 10.665], [9.028, 3.075, 6.4], [6.893, 2.469, 14.587], [9.849, 4.935, 9.661], [8.937, 9.77, 5.912], [0.832, 4.308, 16.2], [9.098, 7.178, 5.286], [3.725, 9.862, 5.307], [1.899, 6.135, 6.806], [9.077, 1.218, 10.058], [8.52, 4.809, 8.768], [7.493, 8.747, 10.554], [2.922, 4.879, 6.567], [5.168, 9.394, 5.931], [10.449, 7.977, 7.277], [8.146, 2.928, 13.672], [0.84, 8.941, 5.044], [6.564, 7.89, 9.541], [0.277, 2.304, 11.629], [7.664, 4.037, 12.514], [1.788, 2.756, 11.517], [6.382, 10.398, 5.498], [2.355, 1.893, 7.759], [10.429, 8.815, 11.243], [4.141, 2.177, 9.528], [4.162, 1.769, 13.048], [8.192, 1.866, 5.703], [5.343, 2.352, 10.574], [2.261, 3.598, 5.775], [1.689, 7.061, 9.125], [8.988, 4.465, 5.548], [6.318, 7.346, 13.075], [6.718, 4.714, 11.385], [3.927, 2.47, 23.531], [9.63, 5.648, 18.537], [2.638, 4.223, 23.901], [6.442, 6.28, 16.083], [1.262, 4.222, 22.431], [0.14, 9.472, 22.135], [7.92, 5.965, 21.941], [7.914, 9.467, 21.94], [1.377, 2.427, 14.257], [3.924, 9.47, 23.532], [9.162, 0.58, 19.905], [5.393, 5.971, 22.133], [5.078, 7.72, 23.952], [6.716, 9.491, 18.24], [2.666, 9.47, 21.949], [2.862, 4.766, 16.729], [1.649, 1.937, 17.979], [5.669, 3.124, 16.0], [3.595, 2.929, 16.275], [7.884, 7.719, 23.893], [9.316, 7.807, 19.924], [3.324, 4.108, 18.64], [1.261, 7.723, 22.433], [1.412, 9.428, 18.277], [2.633, 0.72, 23.903], [2.557, 9.668, 19.862], [9.319, 2.448, 18.165], [3.93, 5.97, 23.529], [4.17, 0.114, 16.772], [6.513, 4.222, 22.426], [0.098, 7.495, 16.453], [10.324, 7.723, 23.956], [5.08, 4.221, 23.954], [2.636, 7.723, 23.904], [1.476, 4.21, 20.371], [1.651, 7.681, 20.209], [9.172, 9.47, 23.524], [2.67, 5.974, 21.948], [0.142, 2.472, 22.135], [5.388, 9.472, 22.136], [7.152, 4.323, 20.164], [9.174, 2.471, 23.525], [5.513, 7.735, 18.608], [0.243, 7.556, 18.476], [5.076, 0.721, 23.956], [2.679, 5.806, 19.794], [7.883, 0.723, 23.889], [10.323, 0.721, 23.953], [5.285, 0.452, 18.416], [7.188, 6.897, 14.366], [7.886, 4.224, 23.902], [4.5, 6.336, 19.487], [6.506, 0.722, 22.424], [7.916, 2.479, 21.941], [8.068, 9.453, 19.751], [0.145, 5.973, 22.14], [10.327, 4.22, 23.955], [9.537, 9.38, 17.8], [1.259, 0.722, 22.431], [9.174, 5.969, 23.527], [6.573, 0.625, 20.234], [6.165, 2.151, 17.727], [6.508, 7.722, 22.423], [1.95, 6.26, 17.961], [8.064, 6.068, 19.762], [6.77, 7.726, 20.296], [0.215, 0.618, 16.325], [2.668, 2.468, 21.949], [0.007, 0.742, 18.402], [5.39, 2.472, 22.135], [2.483, 2.542, 19.674], [1.298, 0.791, 20.265], [10.348, 5.03, 13.148], [4.281, 9.157, 19.163], [3.809, 5.274, 12.876], [0.557, 5.637, 11.173], [4.807, 5.104, 15.984], [9.31, 4.105, 16.954], [3.978, 0.63, 14.179], [7.243, 4.434, 16.391], [2.374, 1.214, 15.949], [5.087, 7.746, 16.581], [9.573, 9.248, 14.583], [1.913, 9.379, 15.311], [3.812, 1.04, 19.676], [4.055, 9.146, 15.155], [0.126, 9.259, 15.901], [7.14, 6.6, 17.962], [2.412, 5.237, 14.613], [7.773, 2.334, 19.679], [7.122, 8.341, 12.09], [5.299, 3.915, 11.11], [2.721, 6.617, 11.403], [9.344, 3.436, 14.726], [0.866, 4.128, 14.291]]}, "structure_after_r2SCAN": {"cell_angstrom": [10.5, 10.5, 29.0], "elements": "O O O O O O O O Si O Si O O O Si O Si O O Si O Si O O Si Si Si O O O Si O O O Si O Si O O O Si O O O O O O O O Si Si Si Si O Si O O O O Si O O Si O Si O Si O O O Si Si Hf O O Hf Hf O O O O Hf O O O O O Hf O Hf O O O O Hf O O Hf O Hf O Hf O O O O O O Hf O O O O Hf Hf Hf O Hf O O Hf O O O Hf O Hf O O O Hf Hf O O Hf O Hf O O O Hf O Hf O O O Lu Lu O Lu O O Lu O O O O Lu W O O Lu O O O O W", "tags": "00101010110110110010100000011110010101010110100010100010111100111010101121212222121221211112112121121212221122221211212211212212212211211112121111111111111111111111111", "positions_angstrom": [[5.346, 7.885, 5.363], [6.791, 5.822, 5.764], [10.482, 7.592, 11.954], [0.037, 2.566, 6.579], [9.063, 8.808, 10.231], [3.437, 4.273, 7.998], [5.883, 6.094, 12.041], [1.665, 0.792, 5.611], [2.54, 7.926, 10.3], [6.679, 2.289, 9.678], [1.586, 2.216, 6.373], [7.302, 5.047, 9.866], [10.221, 10.397, 11.919], [2.336, 8.826, 7.109], [7.597, 1.004, 9.352], [1.906, 3.445, 9.945], [7.77, 0.373, 6.211], [4.191, 5.452, 5.739], [4.302, 3.388, 13.59], [1.474, 7.513, 7.586], [5.272, 1.56, 11.868], [8.383, 5.905, 6.033], [7.542, 0.557, 7.807], [5.347, 9.317, 7.559], [9.937, 8.491, 5.823], [5.214, 8.133, 8.674], [2.143, 9.734, 5.748], [1.853, 4.335, 12.271], [4.694, 7.755, 13.525], [3.961, 8.376, 9.67], [9.57, 1.314, 11.538], [5.153, 6.782, 7.758], [8.458, 3.424, 7.898], [2.774, 1.869, 11.951], [2.932, 2.97, 8.813], [6.926, 10.344, 10.252], [5.375, 6.476, 6.161], [8.488, 1.724, 12.656], [8.534, 5.994, 7.658], [1.487, 9.149, 10.564], [9.028, 3.075, 6.4], [6.715, 2.492, 14.478], [9.855, 4.942, 9.629], [8.937, 9.77, 5.912], [0.492, 4.531, 15.987], [9.098, 7.178, 5.286], [3.725, 9.862, 5.307], [1.899, 6.135, 6.806], [9.054, 1.286, 9.992], [8.52, 4.809, 8.768], [7.462, 8.852, 10.518], [2.922, 4.879, 6.567], [5.168, 9.394, 5.931], [10.449, 7.977, 7.277], [7.938, 2.967, 13.545], [0.84, 8.941, 5.044], [6.584, 7.941, 9.511], [0.184, 2.469, 11.553], [7.46, 4.072, 12.419], [1.696, 2.917, 11.467], [6.382, 10.398, 5.498], [2.355, 1.893, 7.759], [10.433, 8.968, 11.189], [4.118, 2.132, 9.491], [4.083, 1.895, 12.944], [8.192, 1.866, 5.703], [5.316, 2.424, 10.504], [2.261, 3.598, 5.775], [1.682, 7.1, 9.14], [8.988, 4.465, 5.548], [6.206, 7.45, 12.96], [6.587, 4.803, 11.282], [3.421, 2.772, 23.2], [9.18, 5.958, 18.219], [2.132, 4.526, 23.57], [6.003, 6.516, 15.822], [0.756, 4.524, 22.1], [-0.366, 9.775, 21.804], [7.413, 6.268, 21.61], [7.408, 9.77, 21.609], [1.14, 2.624, 14.076], [3.418, 9.772, 23.201], [8.65, 0.873, 19.559], [4.887, 6.274, 21.803], [4.572, 8.023, 23.622], [6.234, 9.74, 17.915], [2.16, 9.773, 21.618], [2.503, 5.005, 16.478], [1.167, 2.228, 17.676], [5.321, 3.326, 15.649], [3.233, 3.153, 16.075], [7.378, 8.021, 23.562], [8.846, 8.109, 19.603], [2.894, 4.374, 18.402], [0.755, 8.025, 22.102], [0.977, 9.716, 17.916], [2.127, 1.023, 23.572], [2.074, 9.968, 19.531], [8.857, 2.754, 17.853], [3.424, 6.272, 23.198], [3.66, 0.222, 16.576], [6.007, 4.524, 22.095], [-0.361, 7.777, 16.132], [9.818, 8.025, 23.626], [4.574, 4.523, 23.623], [2.13, 8.026, 23.574], [0.961, 4.506, 20.039], [1.154, 7.978, 19.877], [8.666, 9.772, 23.193], [2.163, 6.276, 21.617], [-0.364, 2.775, 21.804], [4.882, 9.775, 21.805], [6.685, 4.622, 19.822], [8.668, 2.774, 23.194], [5.011, 7.998, 18.343], [-0.217, 7.842, 18.159], [4.57, 1.024, 23.625], [2.193, 6.091, 19.486], [7.376, 1.026, 23.558], [9.816, 1.024, 23.622], [4.819, 0.708, 18.153], [7.073, 7.047, 14.261], [7.379, 4.526, 23.571], [4.028, 6.572, 19.194], [5.999, 1.025, 22.093], [7.41, 2.782, 21.61], [7.586, 9.731, 19.427], [-0.361, 6.276, 21.809], [9.821, 4.522, 23.624], [9.08, 9.656, 17.479], [0.753, 1.024, 22.1], [8.668, 6.272, 23.196], [6.071, 0.907, 19.915], [5.728, 2.374, 17.441], [6.002, 8.024, 22.092], [1.518, 6.537, 17.641], [7.604, 6.36, 19.454], [6.3, 8.004, 19.983], [-0.23, 0.876, 16.008], [2.162, 2.771, 21.618], [-0.486, 1.029, 18.078], [4.884, 2.775, 21.805], [1.987, 2.832, 19.377], [0.783, 1.074, 19.936], [10.075, 5.143, 12.878], [3.85, 9.424, 19.011], [3.674, 5.504, 12.968], [0.548, 5.807, 11.061], [4.404, 5.32, 15.487], [8.921, 4.408, 16.663], [3.838, 0.772, 14.058], [6.816, 4.672, 16.098], [1.981, 1.422, 15.775], [4.559, 7.895, 16.35], [9.116, 9.514, 14.272], [1.479, 9.638, 14.968], [3.298, 1.319, 19.346], [3.632, 9.305, 14.941], [-0.309, 9.53, 15.575], [6.648, 6.844, 17.688], [2.03, 5.518, 14.427], [7.251, 2.628, 19.306], [7.02, 8.472, 12.034], [5.194, 4.0, 10.959], [2.699, 6.787, 11.434], [9.114, 3.588, 14.546], [0.559, 4.303, 14.089]]}, "run_times": ["melt and quench of 2 cells with the learned potential PET-MAD, 64 runs (167 atoms): 3,317 to 6,830 s each on 4 vCPUs (AMD EPYC).", "r²SCAN relaxation, 128 runs (167 atoms): 148 to 882 s each on 16 vCPUs (AMD EPYC, Intel Xeon).", "HSE06 single point, 4 runs (167 atoms): 535 to 853 s each on 16 vCPUs (AMD EPYC, Intel Xeon)."]}